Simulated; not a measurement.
{"formula": "Zr2NiIr", "space_group": "Amm2", "property": "electric field gradients and quadrupole couplings", "method": {"name": "r²SCAN", "program": "our DFT code", "known_error": "These runs use's own PAW data, which differ from the ground state's."}, "notes": ["The gradients are for atoms at rest. Vzz is the tensor's principal value of largest size. A coupling is the size of eQVzz/h, for the isotope's tabulated quadrupole moment Q (Stone, IAEA, INDC(NDS)-0833, 2021). A site's number counts its element's sites in the structure's order.", "Spin–orbit coupling is left out, which can move the gradients at and beside Ir. In our tests it moved some heavy elements' by next to nothing, and Bi's in Bi₂Se₃ by over half."], "caution": "Some of these results are doubtful; see the notes after them.", "structure": {"cell": {"a": 4.188, "b": 3.332, "c": 10.085}, "sites": [["Zr", "2a", 0, 0, 0], ["Zr", "2b", 0.5, 0, 0.282], ["Ni", "2a", 0, 0, 0.7308], ["Ir", "2b", 0.5, 0, 0.5555]], "relaxed_in": "r²SCAN", "starting_structure": "a calculated one from the Alexandria database"}, "values": {"sites": {"Zr1": {"Vzz_1e21_V_per_m2": 2.86, "asymmetry": 0.57, "isotope": "91Zr", "quadrupole_coupling_size_MHz": 12.2, "highest_NQR_line_MHz": 3.45}, "Zr2": {"Vzz_1e21_V_per_m2": -5.84, "asymmetry": 0.17, "isotope": "91Zr", "quadrupole_coupling_size_MHz": 24.8, "highest_NQR_line_MHz": 7.41}, "Ni": {"Vzz_1e21_V_per_m2": 3.97, "asymmetry": 0.43, "isotope": "61Ni", "quadrupole_coupling_size_MHz": 15.6, "highest_NQR_line_MHz": 8.02}, "Ir": {"Vzz_1e21_V_per_m2": 23.7, "asymmetry": 0.29, "Vzz_axis": "along b", "isotope": "191Ir", "quadrupole_coupling_size_MHz": 468, "highest_NQR_line_MHz": 237}}}, "ground_state": {"method": "r²SCAN", "program": "our DFT code", "energy_above_hull_meV_per_atom": 16, "magnetic_order": "none"}, "notes_on_the_results": {"notes": ["By Löwdin's projections in our DFT code, Ir's d orbitals hold 8.05 electrons, and dxy + dx²−y² − (dxz + dyz)/2 − dz² is −0.03, with z along the axis of Vzz. These counts move charge from anions to cations, so they compare only between sites with like neighbours, and to about 0.03 electron. A positive imbalance makes Vzz more positive, but uneven p orbitals, which aren't counted, often outweigh it.", "The gradient at Ir is less sure than the known error says.", "The gradient at Ni is less sure than the known error says. In our repeats of gradients over 0.3 × 10²¹ V/m² that passed our other checks, our DFT code's and VASP's sizes differed by over a quarter at 17 of 48 sites of Ni, against 4% of the sites of most other elements.", "At Zr1, Zr2 and Ni, a coarser mesh of k-points may change the gradient by up to a quarter, or by 0.04 × 10²¹ V/m² where it is small.", "The remaining notes are on the crystal's structure and ground state.", "The crystal lies 16 meV per atom above another structure of this formula, one built by analogy with a form of NiIrGe₂, in space group Pmn2_1."]}, "run_times": {"this_property": ["Our DFT code, r²SCAN single point with electric field gradients (4 atoms, 14,592 k-points): 40 s on 16 vCPUs (Intel Xeon).", "Our DFT code, r²SCAN single point with electric field gradients on a coarser k-mesh as a check (4 atoms, 5,616 k-points): 1.9 min on 4 vCPUs (Intel Xeon).", "Our DFT code, r²SCAN single point (4 atoms, 3,000 k-points): 68 s on 4 vCPUs (Intel Xeon).", "Together these used 23 vCPU-minutes."]}}